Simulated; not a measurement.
{"formula": "HfNbB3", "space_group": "Cmcm", "property": "optical response and colour of a metal", "method": {"name": "r²SCAN", "program": "dft", "known_error": "In our tests on 21 metals, its reflectance near 633 nm missed the measured one by 4 percentage points in the median, but by 19 to 28 in copper, TiN and AuAl₂, and in an earlier test by 38 in VN."}, "notes": ["The spectrum is that of independent particles, without local fields or spin–orbit coupling. The free electrons' damping isn't calculated, but taken as 0.1 eV. The transitions between bands are smeared by 0.1 eV, and their lifetimes, which would smooth peaks and dips, are left out.", "A reflectance is a flat surface's at normal incidence, and the colour is that of its mirror reflection in daylight. They and ε are means over polarisations. The film is free-standing and has that mean ε, and the sunlight is AM1.5G. The sphere is far smaller than the wavelength, and a value for a range is a mean over photon energy.", "The lowest plasmon is taken as the first energy at which ε₁ rises through zero with an ε₂ under 2, or under 5 if that zero is sharp. The strongest peak of energy loss can lie far higher. Over 8 eV ε₁ often grazes zero, so the plasmon can be many eV wide, and another zero could have counted. Its energy hasn't been tested against measurement."], "structure": {"cell": {"a": 3.389, "b": 19.614, "c": 3.156}, "sites": [["Hf", "4c", 0, 0.0698, 0.25], ["Nb", "4c", 0, 0.796, 0.25], ["B", "4c", 0, 0.3838, 0.25], ["B", "4c", 0, 0.4767, 0.25], ["B", "4c", 0, 0.6654, 0.25]], "relaxed_in": "r²SCAN", "starting_structure": "a calculated one, made by putting other elements into a structure from the Materials Project or the Crystallography Open Database and relaxing it with the learned potential PET-OMat"}, "values": {"unscreened_plasma_energy_of_free_electrons_eV": 4.17, "least_unscreened_plasma_energy_over_polarisations_eV": 3.89, "polarisation_of_plasmon_and_onset": "along c", "lowest_plasmon_eV": 22.45, "interband_onset_eV": null, "reflectance_percent": {"450 nm": 49, "550 nm": 52, "633 nm": 52, "650 nm": 52}, "permittivity_at_633_nm": {"ε1": 4.2, "ε2": 21}, "interband_ε2": {"0.5 eV": 52, "0.75 eV": 41, "1 eV": 32, "1.25 eV": 28, "1.5 eV": 25, "2 eV": 21, "3 eV": 15, "5 eV": 11}, "colour_CIELAB": {"L*": 77, "a*": -1, "b*": 3, "C*": 3}, "sunlight_absorbed_by_an_opaque_piece_percent": 44, "daylight_through_a_10_nm_film_percent": 22, "width_of_hyperbolic_range_eV": 0.0, "absorption_of_a_small_sphere_in_water_um2_per_um3": {"400 to 700 nm": 13, "700 to 1350 nm": 5.0}, "mean_interband_ε2_from_800_to_2500_nm": 34}, "ground_state": {"method": "r²SCAN", "program": "dft", "energy_above_hull_meV_per_atom": 13, "magnetic_order": "none"}, "notes_on_the_results": {"notes": ["The free electrons' plasma energy is 4.17 eV (4.0 along a, 3.9 along b and 4.6 along c). The plasmon is given for light polarised along c, where the crystal conducts best. That polarisation's ε₁ first rises through zero at 1.56 eV, but with an ε₂ of 21 that is too damped to count as a plasmon. The lowest zero that is sharp, or has little loss, is the plasmon at 22.45 eV.", "For light polarised along c, the ε₂ of the transitions between bands is already over 1 at 0.3 eV, the lowest energy that is looked at, so no onset is given. A clear window, in which it stays under 1 just above the plasmon, is looked for only where the plasmon lies under 5 eV.", "At 633 nm, depending on the polarisation, it reflects 53% along a, 54% along b and 48% along c, a contrast of 6 points.", "The absorption of a small sphere of it in water has no strong, clear peak between 0.5 and 5 eV, but rises to 45 μm² per μm³ by 5 eV. The sphere's plasmon needs ε₁ near −3.5 and a small ε₂.", "From 4.56 eV to 6.98 eV, ε₁ is negative for one polarisation and positive for another, and that is the widest of several such stretches. But to count as hyperbolic it has to be larger in size than ε₂ in both, and no such range is 0.05 eV wide. Within that stretch it comes nearest at 5.95 eV, where ε is −1.4 + 10i along a, 1.0 + 8.7i along b and 1.4 + 9.8i along c."]}, "run_times": {"this_property": ["r²SCAN single point with independent-particle optics (10 atoms, 640 k-points, 320-point k-mesh for the optics, 106 bands, k·p interpolation between the k-points): 81 s on 4 vCPUs (AMD EPYC)."]}}